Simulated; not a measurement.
{"formula": "BaPt(PO4)2", "space_group": "C2/m", "property": "effective masses", "method": {"name": "r²SCAN without spin–orbit coupling or phonons, as the bare bands' conductivity masses, averaged over each edge's carriers at 300 K", "program": "The DFT code and BoltzTraP2 26.3.1"}, "notes": ["A carrier's mass is the harmonic mean over directions.", "The distance to the next band is the least at one k-point, among the states within 0.1 eV of the edge.", "Spin–orbit coupling on its heavy atoms can change the masses markedly.", "Values are capped at 50 mₑ. A heavier mass is only rough, and the interpolation's noise can make it far too light.", "Coordinates of k are in the reciprocal axes of the conventional cell.", "The remaining notes are on the crystal's structure and ground state.", "In our tests on compounds of Rh, Ir, Pd, Pt or Au with oxygen or a halogen, the gap in r²SCAN was typically 30 to 50% narrower than HSE06's, which may itself be too wide."], "caution": "Some of these results are doubtful; see the notes after them.", "values": {"electron_mass_mₑ": 1.9, "electron_masses_by_direction_mₑ": {"along b": 0.79, "at 3° from [10−1]": 3.8, "at 2° from [101]": 26}, "electron_density_of_states_mass_mₑ": 4.9, "effective_density_of_conduction_states_at_300_K_per_cm3": 2.7e+20, "conduction_bottom_at": "zone-boundary point k = (0.5, 0.5, 0)", "distance_to_the_next_conduction_band_eV": 0.53, "hole_mass_mₑ": 3.4, "hole_masses_by_direction_mₑ": {"along b": 1.9, "along a": 2.8, "normal to the ab plane": "over 50"}, "hole_density_of_states_mass_mₑ": 5.5, "effective_density_of_valence_states_at_300_K_per_cm3": 3.3e+20, "valence_top_at": "zone-boundary point k = (1, 0, 0)", "distance_to_the_next_valence_band_eV": 0.67}, "structure": {"cell": {"a": 8, "b": 5.206, "c": 7.832, "beta": 95.35}, "sites": [["Ba", "2a", 0, 0, 0], ["Pt", "2c", 0, 0, 0.5], ["P", "4i", 0.3742, 0, 0.6984], ["O", "4i", 0.2476, 0, 0.5405], ["O", "4i", 0.3147, 0, 0.8761], ["O", "8j", 0.0109, 0.2572, 0.311]], "relaxed_in": "r²SCAN", "starting_structure": "a calculated one, made by putting other elements into a structure from the Materials Project or the Crystallography Open Database and relaxing it with the learned potential PET-OMat"}, "ground_state": {"method": "r²SCAN", "program": "dft", "energy_above_hull_meV_per_atom": 0, "magnetic_order": "none"}, "notes_on_the_results": {"notes": ["Holes, whose edge lies at the zone-boundary point k = (1, 0, 0): 1.88 mₑ along b, 2.84 along a and 590 normal to the ab plane, with a harmonic mean of 3.39. Their density-of-states mass, with all bands and valleys, is 5.52 mₑ. At the edge's own wavevector, the next band lies 1.15 eV lower. Among the states within 0.1 eV of the edge, that vertical distance falls to about 0.67 eV.", "HSE06 puts the valence top at zone-boundary point k = (1, 0, −0.5), so the holes' masses may differ from these.", "The gap of these bands, 2.07 eV, is well under HSE06's with spin–orbit coupling, 3.53, so their edges may be other states than the real ones, or have other shapes."], "on_the_method": {"known_error": "We have no test on bands as narrow as its holes', whose masses depend strongly on the functional, and whose real carriers often hop as small polarons."}}, "run_times": {"this_property": ["r²SCAN single point with band energies, 5 runs (12 atoms, 64 k-points): from 7 s (bands at 105 k-points) to 13 s (bands at 301 k-points) on 16 vCPUs (AMD EPYC), summing to 54 s.", "r²SCAN single point with band energies (12 atoms, 64 k-points, bands at 1 k-point): 7 s on 4 vCPUs (AMD EPYC).", "BoltzTraP2, band interpolation and Boltzmann transport (12 atoms, 3 bands, 634 irreducible k-points): 6 s on 4 vCPUs (AMD EPYC).", "Together these used 15 vCPU-minutes."]}}